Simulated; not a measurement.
{"material": "amorphous MgAl₂O₄", "defect": "interstitial Li", "method": "These results are calculated by density functional theory, in the hybrid HSE06 unless a key names another functional. The film is modelled by 6 periodic cells, with no surface, which were chosen from 8 for a low energy and a wide gap. First the learned potential PET-MAD-S 1.6 quenched them from the melt at about 60 K/ps, with springs to keep hot anions from pairing. r²SCAN then aged each by keeping whichever of over 100 local disturbances lowered it, and r²SCAN+rVV10 relaxed it to zero stress. Plain r²SCAN then relaxed its atoms once more. Each site is a random hollow of a cell. The film only relaxes about the defect, and isn't melted or annealed with it, so an impurity that was there during growth may be bonded otherwise. The search can move the defect by a bond or more, and to another place at each charge. Our plane-wave PAW DFT code relaxed each charge at fixed volume and spin, first in r²SCAN (500 eV) from distorted starts and from the neighbouring charges' structures, and then in HSE06 (450 eV) from the best of those, at the k-point (¼, ¼, ¼), with Γ too for the band edges. Spin–orbit coupling and zero-point motion are left out. Charged cells have Kumagai and Oba's correction, and vertical levels that of Gake et al., both in our own code, with the film's dielectric constants from perturbation theory in r²SCAN, at Γ in one to three of its cells.", "known_error": "In our tests, mostly on vacancies, H and main-group guests in oxides and nitrides, a site's thermodynamic level in HSE06 moved by 0.05 eV in VASP at the same structures (root mean square), by 0.2 in a cell four times as large, and by 0.2 with 60% more starts, which moved a mean of six sites by 0.1. Most hardly moved, and a few by 1 eV or more. Those starts moved HSE06's vertical levels by 0.4 eV, and formation energies in both HSE06 and r²SCAN by 0.2, apart from two sites in Si₃N₄. Where we compared them, HSE06's gaps of such cells lay from about 1.5 eV under measured ones (SiO₂ and AlN) to about 1 over (Nb₂O₅), so whether a level near an edge is in a real film's gap isn't settled.", "check_against_measurements": "In HSE06, eleven vertical levels in amorphous oxides were 0.9 eV from measured absorption, photoemission and detrapping energies (root mean square), which misses our bar of 0.6, though an absorption also has the attraction that these leave out. The error in a change was 1.2 eV, against 2.1 for predicting none. HSE06's thermodynamic levels in two silicate glasses failed against redox potentials in melts: under 80% of pairs were in order, and changes were worse than predicting none. A melt compensates each charge and these cells don't, and the errors follow the defect's charge, by about 1 eV for each unit.", "definitions": "A level is the Fermi level at which two relaxed charges are equal in energy, whatever barrier lies between them. A vertical level keeps the atoms of its first charge, and has no attraction between electron and hole. Each method's edges are its own highest filled and lowest empty levels of the same cell with nothing added. They can be tail states, and they and the film's own traps can lie on the miscoordinated atoms that a fast quench leaves. U is the level at which a charge gains an electron less that at which it loses one. It is given only at sites where every carrier is on or beside the defect, and the spin on the Li changes in both steps with no bond between anions made or broken, so its mean needn't be the difference of the mean levels. A carrier counts as spread if under about half of it lies in a sphere of 15 atoms' volume. So small a cell can't hold a shallow, hydrogen-like state. A state with no unpaired electron is spin-restricted. Each method has its own state of each charge, which is the lowest that it found, except that one with a spread carrier has to be 0.7 eV lower to count, and one with a carrier trapped elsewhere 0.5 eV. Charges that weren't tried can be lower, as the film itself can trap further carriers. A bond is any contact within 0.45 Å of the covalent radii's sum that no third atom bridges at over 80°. Formation energies have the Fermi level at the method's own valence edge, and exchange atoms with bcc Li. They leave out what the glass itself gained, where undoing the defect shows a gain. If the Li held all the change, its formal valence would be the charge. An atom's spin or share is that in its Voronoi cell.", "charges_tried": ["+1", "0"], "site": "3 of 6", "place_angstrom": [2.65, 3.92, 7.49], "the_host_cells_atoms_by_number_of_bonds_in_r2scan": {"Al": {"4": 21, "5": 7, "6": 2}, "Mg": {"4": 1, "5": 12, "6": 2}, "O": {"2": 1, "3": 33, "4": 24, "5": 2}}, "structure_before_relaxing_made_from_the_r2scan_host": {"lattice_angstrom": [[10.257, -0.256, -0.118], [-0.259, 10.876, 0.151], [-0.118, 0.155, 10.275]], "positions_angstrom": {"Al1": [0.08, 9.85, 8.34], "Al2": [6.68, 8.64, 2.42], "Al3": [3.93, 1.21, 4.32], "Al4": [9.48, 2.02, 6.4], "Al5": [6.28, 7.71, 5.24], "Al6": [9.36, 8.42, 5.81], "Al7": [4.27, 3.64, 5.58], "Al8": [3.64, 8.59, 7.14], "Al9": [1.14, 7.04, 7.9], "Al10": [1.78, 1.08, 2.44], "Al11": [5.8, 4.53, 0.41], "Al12": [5.27, 0.43, 6.73], "Al13": [1.16, 3.9, 8.46], "Al14": [3.77, 10.62, 1.13], "Al15": [3.07, 3.81, 2.87], "Al16": [6.64, 5.72, 3.09], "Al17": [9.56, 0.28, 4.12], "Al18": [2.87, 5.58, 10.23], "Al19": [6.79, 10.56, 4.98], "Al20": [8.69, 4.76, 9.25], "Al21": [5.14, 2.03, 1.68], "Al22": [5.71, 8.4, 9.66], "Al23": [9.44, 7.4, 2.66], "Al24": [7.99, 2.78, 1.18], "Al25": [7.28, 2.84, 4.12], "Al26": [9.57, 4.56, 3.01], "Al27": [2.18, 1.19, 9.65], "Al28": [8.18, 6.97, 7.84], "Al29": [7.14, -0.04, 0.46], "Al30": [7.73, 10.25, 8.13], "Mg31": [1.93, 0.37, 6.34], "Mg32": [3.72, 7.47, 2.18], "Mg33": [9.62, 1.3, 9.29], "Mg34": [0.47, 7.15, 0.47], "Mg35": [3.81, 6.49, 5.07], "Mg36": [9.17, 4.87, 5.99], "Mg37": [2.66, 8.81, 10.04], "Mg38": [5.04, 6.29, 7.92], "Mg39": [1.63, 9.12, 3.28], "Mg40": [6.68, 3.42, 6.85], "Mg41": [9.62, 10.1, 1.17], "Mg42": [0.87, 3.24, 1.13], "Mg43": [4.36, 3.18, 8.61], "Mg44": [1.13, 6.76, 5.01], "Mg45": [1.37, 3.26, 5.03], "O46": [3.25, 1.27, 1.29], "O47": [4.48, 5.37, 9.58], "O48": [2.63, 7.43, 3.85], "O49": [1.04, 8.44, 9.01], "O50": [4.62, 4.54, 7.04], "O51": [3.19, 4.61, 4.5], "O52": [8.31, 3.09, 5.68], "O53": [8.67, 1.04, 7.57], "O54": [1.17, 0.63, 8.26], "O55": [7.57, 4.23, 0.18], "O56": [0.3, 1.49, 5.36], "O57": [2.46, 2.87, 9.02], "O58": [6.73, 2.59, 2.36], "O59": [9.47, 3.14, 2.0], "O60": [7.78, 7.21, 5.97], "O61": [6.44, 10.02, 9.43], "O62": [7.67, 7.18, 2.67], "O63": [0.44, 3.57, 6.93], "O64": [4.27, 2.52, 3.14], "O65": [5.5, 8.2, 1.16], "O66": [8.5, 9.8, 5.03], "O67": [2.54, 6.92, 0.66], "O68": [5.88, 3.38, 5.03], "O69": [8.71, 8.76, 7.62], "O70": [2.98, 9.26, 1.77], "O71": [1.73, 5.55, 8.79], "O72": [5.24, 2.89, 0.17], "O73": [3.17, 2.18, 5.63], "O74": [6.64, 7.19, 8.77], "O75": [5.64, 0.32, 1.32], "O76": [7.9, 4.92, 7.66], "O77": [9.32, 6.39, 9.23], "O78": [0.14, 8.65, 1.71], "O79": [5.43, 0.59, 4.91], "O80": [5.48, 1.95, 7.55], "O81": [5.45, 5.27, 1.91], "O82": [2.43, 11.02, 3.89], "O83": [-0.14, 8.08, 4.34], "O84": [3.36, -0.14, 9.6], "O85": [0.92, 1.26, 0.61], "O86": [2.45, 7.29, 6.71], "O87": [10.0, 3.5, 9.45], "O88": [0.29, 0.18, 2.87], "O89": [7.74, 9.83, 1.75], "O90": [5.58, 6.46, 4.23], "O91": [3.52, 10.31, 6.87], "O92": [0.55, 9.61, 6.58], "O93": [10.09, 6.56, 6.64], "O94": [2.58, 4.32, 1.26], "O95": [8.13, 1.36, 0.19], "O96": [7.96, 1.1, 4.1], "O97": [-0.27, 6.12, 2.09], "O98": [4.14, 8.21, 8.82], "O99": [6.49, 10.28, 6.78], "O100": [9.13, 10.2, 9.5], "O101": [7.89, 4.6, 3.61], "O102": [4.93, 7.65, 6.36], "O103": [0.27, 4.95, 4.59], "O104": [1.63, 2.76, 3.06], "O105": [6.18, 9.08, 4.08], "Li106": [2.65, 3.92, 7.49]}}, "gap_in_hse06_ev": 5.14, "gap_in_r2scan_ev": 4.09, "levels": [{"charges": "+1/0", "above_valence_edge_in_hse06_ev": 5.0, "below_conduction_edge_in_hse06_ev": 0.13, "above_valence_edge_in_r2scan_ev": 4.14}], "states_in_hse06": [{"charge": "+1", "unpaired_electrons": 0, "lowest_of_the_charges_tried_at_fermi_levels": "below 5.00 eV", "formation_energy_in_r2scan_ev": -3.7, "correction_included_in_hse06_ev": 0.3, "bonds_of_the_added_Li": "O at 1.82, O at 1.95, O at 1.95 Å", "other_minima": [{"uncorrected_energy_over_this_in_hse06_ev": 0.06, "unpaired_electrons": 0}], "unpaired_electrons_tried_in_either_method": [0], "starts": {"HSE06": 2, "r²SCAN": 10}, "largest_force_ev_per_angstrom": 0.037, "relaxed_positions_of_atoms_that_moved_over_0.15_angstrom": {"Mg40": [6.65, 3.57, 6.76], "Mg43": [4.26, 3.32, 8.53], "Li106": [6.38, 1.91, 9.22]}}, {"charge": "0", "unpaired_electrons": 1, "carriers": "on or beside the defect", "lowest_of_the_charges_tried_at_fermi_levels": "above 5.00 eV", "formation_energy_in_r2scan_ev": 0.44, "bonds_of_the_added_Li": "O at 1.87, O at 1.98, O at 2.02 Å", "atoms_with_most_spin": [{"atom": "Mg40", "spin": 0.19, "from_the_added_atom_angstrom": 2.7, "bonds": "O at 1.99, O at 2.05, O at 2.10, O at 2.22, O at 2.44 Å"}, {"atom": "Li106", "spin": 0.18}], "unpaired_electrons_tried_in_either_method": [1], "starts": {"HSE06": 1, "r²SCAN": 28}, "largest_force_ev_per_angstrom": 0.013, "relaxed_positions_of_atoms_that_moved_over_0.15_angstrom": {"Mg43": [4.3, 3.32, 8.54], "O50": [4.5, 4.62, 6.94], "O76": [7.95, 5.09, 7.56], "Li106": [6.51, 2.08, 9.12]}}]}